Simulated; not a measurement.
{"formula": "BaScPt2Al", "space_group": "I-4m2", "property": "relaxed structure and formation energy", "method": {"name": "r²SCAN", "program": "our DFT code", "known_error": "On alloys and other crystals with few anions or none in our tests, it missed measured formation enthalpies by 0.05 eV per atom and volumes by 1.5% on average. Its competing phases and elements may have used any of our builds. Put on one zero, their energies agreed within 0.13 meV per atom in nine of ten, but about one magnetic run in fifty ended in another state."}, "notes": ["A learned potential took the relaxation's first steps, and DFT finished it. No distortion of lower symmetry was looked for, except any that an order of spins or orbitals brings, so the crystal may be unstable against one.", "The values with spin–orbit coupling rest on a further run, with no atom moved. All the others leave it out. In our tests on six compounds, our DFT code and VASP differed by 0.01 eV per atom on average in the coupling's effect on the formation energy.", "The hull is built from a list of measured and predicted phases of these elements, in the same method. Most of those were relaxed by a learned potential and then loosely by DFT, which in a few left the potential's cell as it was.", "In our tests the cohesive energies of 22 transition metals missed by 0.4 eV per atom on average, and a compound carries its elements' errors in proportion.", "The states at the Fermi level are averaged over about 0.1 eV.", "Our list of phases has no other structure of this formula, so none was compared."], "structure": {"cell": {"a": 4.338, "c": 11.98}, "sites": [["Ba", "2a", 0, 0, 0], ["Sc", "2c", 0, 0.5, 0.25], ["Pt", "4e", 0, 0, 0.3776], ["Al", "2d", 0, 0.5, 0.75]], "relaxed_in": "r²SCAN", "before_relaxation": {"source": "a calculated one from the Alexandria database", "space_group": "I-4m2", "cell": {"a": 4.356, "c": 12.074}, "sites": [["Ba", "2a", 0, 0, 0], ["Sc", "2c", 0, 0.5, 0.25], ["Pt", "4e", 0, 0, 0.3776], ["Al", "2d", 0, 0.5, 0.75]]}}, "values": {"formation_energy_eV_per_atom": -1.017, "energy_above_hull_meV_per_atom": 80, "cohesive_energy_eV_per_atom": 5.22, "band_gap_eV": 0.0, "states_at_fermi_level_per_eV_per_atom": 0.69, "unenhanced_sommerfeld_coefficient_mJ_per_K2_per_mol_of_atoms": 1.62, "density_g_per_cm3": 8.83, "volume_Å3_per_atom": 22.54, "magnetic_order": "none", "formation_energy_with_spin_orbit_eV_per_atom": -0.997, "band_gap_with_spin_orbit_eV": 0.0, "states_at_fermi_level_with_spin_orbit_per_eV_per_atom": 0.64, "dimensions_of_bonding": 3, "is_polar": false, "nearest_neighbours_Å": {"Pt–Al": 2.65, "Sc–Pt": 2.65, "Ba–Pt": 3.4}, "neighbours": {"Ba": "8 Pt at 3.40 Å, 4 Sc at 3.70 Å and 4 Al at 3.70 Å", "Sc": "4 Pt at 2.65 Å, 4 Al at 3.07 Å and 4 Ba at 3.70 Å [distorted cuboctahedron]", "Pt": "2 Sc at 2.65 Å, 2 Al at 2.65 Å, 1 Pt at 2.93 Å and 4 Ba at 3.40 Å", "Al": "4 Pt at 2.65 Å, 4 Sc at 3.07 Å and 4 Ba at 3.70 Å [distorted cuboctahedron]"}, "lowest_mixture_of_other_formulas": [{"formula": "ScPtAl", "space_group": "Pnma", "share_of_atoms": 0.6, "formation_energy_eV_per_atom": -1.232, "structure_is_by_analogy": true}, {"formula": "BaPt", "space_group": "P6_3/mmc", "share_of_atoms": 0.4, "formation_energy_eV_per_atom": -0.893, "structure_is_from": "the Materials Project"}], "energy_above_that_mixture_meV_per_atom": 80}, "notes_on_the_results": {"notes": ["The formation energy is relative to bcc Ba, hcp Sc (ferromagnetic in r²SCAN, unlike the real metal; the moments lower that metal by about 40 meV per Sc atom), fcc Pt and fcc Al.", "No lower state came from starting with parallel or opposed spins."]}, "run_times": {"relaxation_and_ground_state": ["The learned potential PET-MAD, first guess at the structure, which DFT may not use (5 atoms): 15 s on 4 vCPUs (AMD EPYC).", "Our DFT code, r²SCAN single point, 9 runs: from 7 s (5 atoms, 288 k-points, light settings) to 23 s (10 atoms, 128 k-points, spin-polarised, light settings) on 4 vCPUs (AMD EPYC), summing to 1.9 min.", "Our DFT code, r²SCAN single point (10 atoms, 144 k-points, spin-polarised, light settings): 14 s on 16 vCPUs (AMD EPYC).", "Our DFT code, r²SCAN relaxation (5 atoms, 400 k-points, 5 steps): 17 s on 4 vCPUs (AMD EPYC).", "Our DFT code, r²SCAN single point with band energies (5 atoms, 400 k-points, bands at 184 k-points): 23 s on 4 vCPUs (AMD EPYC).", "Our DFT code, r²SCAN single point with density of states (5 atoms, 243 k-points, 1,944-point k-mesh for the density of states): 13 s on 4 vCPUs (AMD EPYC).", "Our DFT code, r²SCAN+SOC single point with density of states (5 atoms, 243 k-points, 1,944-point k-mesh for the density of states): 22 s on 16 vCPUs (AMD EPYC).", "Together these used 22 vCPU-minutes."]}}